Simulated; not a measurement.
{"title": "HF breaking the Si–O back bond of (*CH₂)(*O)₂SiF, with NH₃ as the proton's relay, on α-cristobalite SiO₂(101) with 4.9 single silanols per nm²", "sort": "cleavage of a back bond", "process": "chemical etching, by neutral molecules or atoms in a vacuum, with no ions, light or solvent", "equation": "(*CH₂)(*O)₂SiF + HF(g) + NH₃(g) → (*CH₂)(*O)SiF₂ + *OH + NH₃(g)", "notation": "A star marks an atom that is bound to the rest of the solid, a dot a dangling bond, and (g) one molecule or atom in the gas.", "surface": "α-cristobalite SiO₂(101) with 4.9 single silanols per nm². CH₂ took the place of one of the O atoms that bind the reacting atom to the solid. On the reacting Si atom, F took the place of OH.", "molecules": ["HF, hydrogen fluoride", "NH₃, ammonia"], "series": [{"series": "A molecule breaks one of a surface atom's bonds (the etchant: HF; the surface: α-cristobalite SiO₂(101) with 4.9 single silanols per nm²; the site: 1; the bond: to *O (a back bond); the atom's end groups: F; the atom's bonds to the solid: 3; the atom's replaced neighbours: 1 CH₂)", "what_changes": "the proton's relay", "here": "NH₃"}, {"series": "A molecule breaks one of a surface atom's bonds (the etchant: HF; the proton's relay: NH₃; the surface: α-cristobalite SiO₂(101) with 4.9 single silanols per nm²; the site: 1; the atom's end groups: F; the atom's bonds to the solid: 3; the atom's replaced neighbours: 1 CH₂; the kind of bond: one to the solid)", "what_changes": "the bond", "here": "to *O (a back bond)"}, {"series": "A molecule breaks one of a surface atom's bonds (the etchant: HF; the proton's relay: NH₃; the surface: α-cristobalite SiO₂(101) with 4.9 single silanols per nm²; the site: 1; the atom's end groups: F; the atom's bonds to the solid: 3; the kind of bond: one to the solid)", "what_changes": "the atom's replaced neighbours, and where an atom has unlike bonds the one that breaks", "here": "1 CH₂, bond to *O (a back bond)"}], "method": {"slab": "The slab was cut from the bulk crystal, with two sheets of tetrahedra. Its lowest layers are held at the bulk's places, and their cut bonds are capped with H. Its top was annealed with the learned potential PET-MAD-S 1.6, and r²SCAN+rVV10 then chose among several forms. For this record DFT relaxed all but the 40 held atoms of the slab's 113 (Si₃₂CH₁₇O₆₂F), in a periodic cell of 12.86 by 12.86 Å at 99° (1.63 nm²) that is 25 Å high. The cell's sides and the held atoms' places were set beforehand, with our DFT code, another plane-wave PAW code.", "dft": "Plane-wave PAW DFT in VASP 6.6.1, with a cutoff of 500 eV, the Γ point alone, Gaussian smearing of 0.01 eV and a dipole correction. Each gas is one molecule in a box, at the same cutoff. The PAW datasets are VASP's C_GW_new, F_GW_new, H_GW, N_GW_new, O_GW_new and Si, whose projectors are applied in real space on slabs. Structures were converged on r²SCAN+rVV10's own forces, to 0.03 eV/Å unless a doubt says otherwise, by our optimiser, in which a learned potential only chooses the next point. Each energy is then a single point from a fresh start, with its total moment held at a whole number. Where a closed shell on a slab had orbitals that polarise easily, or a narrow gap, a start with opposed moments was tried too, and a triplet if that won, if the gap was narrow or, in r²SCAN+rVV10, if one atom had filled and empty levels close together. A molecule with a small gap was tried at other total moments. Other methods began from r²SCAN+rVV10's moments, and on a slab kept an open shell's total. The lowest state is given, and that search can miss a lower one. The values in HSE06-D3(BJ), rev-vdW-DF2 and RPBE are such single points on r²SCAN+rVV10's structures, and not those methods' own minima or saddles. RPBE has no dispersion term, so can put a state that dispersion binds, as it does a large adsorbed molecule, far too high. Short launches in RPBE start each run, seed its spins, and print the charges of r²SCAN+rVV10's orbitals, which they then hold still. Their energies and forces, of which VASP can warn, aren't used. HSE06's exact exchange is on VASP's coarser grid (PRECFOCK = Fast), which by an estimate puts about 1% of such cases off by 0.02 to 0.05 eV, or over 10% of a small value.", "search": "Paths were searched with the potential PET-MAD (PET-MAD-S 1.6, learned from r²SCAN without spin), with D3(BJ) added. From 2 choices of reacting atoms it relaxed 179 poses with the bonds half made, tried to climb from 27 of them to saddles, and drove the bonds from 16 other starts, and found 7 paths, repeats included. 4 of the lowest paths were then tried in DFT. The record gives one that runs downhill from the gas if there is one, and otherwise the lowest, preferring those without side reactions. Each saddle has a negative curvature in DFT, and was followed down on both sides. A lower path, or another reaction altogether, may exist. Any barrier between the gas and the path's start wasn't searched for in DFT. Beside those counts, a second search from 38 new starts, with another learned potential, offered DFT two further paths. The lowest product was also sought by a second search, from new starts. Adsorbed forms were then sought again, by 236 relaxations on PET-MAD, this time also keeping those in which a proton passes to a base. DFT relaxed 2 of the new forms, which gave the adsorbed complex.", "clusters": "A value “on a cluster” is the slab's in HSE06-D3(BJ), plus the named method's less HSE06-D3(BJ)'s on CH11F2NO2Si2, which is cut from each structure around the reacting atoms, with H on its 5 cut bonds. A gas is its own cluster. Those runs are PySCF's, all-electron and scalar-relativistic (X2C), with density fitting and no counterpoise correction. The functionals are in x2c-TZVPPall with added diffuse functions, and the VV10 and rVV10 terms are evaluated on densities that were converged without them. CCSD(T) is on restricted Hartree–Fock orbitals in x2c-TZVPPall, with a frozen core, and without the empty natural orbitals that MP2 and HSE06 hardly fill. MP2 adds those orbitals and the step to x2c-QZVPPall with diffuse functions, without extrapolating. Whatever the cluster leaves out, such as most of a molecule's binding by dispersion, stays the hybrid's. As a test of the cut, the change from r²SCAN+rVV10 to HSE06-D3(BJ) in the barrier differs by 0.00 eV between cluster and slab, or 0% of that value. In six steps of deposition, ωB97M-V's values on a cluster lay a mean 0.07 eV (6%) from its values on the whole slab in our DFT code, mostly binding more, and 0.19 eV (25%) for one adsorption.", "zero_point_terms": "They are harmonic, from the vibrations of 14 atoms at and around the reacting bonds, with all the others held. DFT's are from central differences of 0.03 Å, which soften the turning of an X–H, so that a free H₂'s or HF's reads up to about 200i cm⁻¹. "}, "known_errors": ["Where 17 saddles from the same search were set against experiments, mostly for small molecules on silicon and metals, r²SCAN+rVV10's energy from the gas was off by 0.38 eV on average (70% of their mean size), and too low in 16. Against seven measured activation energies of eliminations from silanes, halodisilanes and germanes in the gas, r²SCAN+rVV10 with zero-point terms was off by 0.18 eV on average (8%), and missed our mark on the changes between like reactions (0.28 eV off, or about 100% of their mean size). On those molecules ωB97M-V (7%) and CCSD(T) (5%) met our marks. The highest step of one atom's removal didn't predict the measured activation energies of eight whole etches of Si and SiO₂, and missed our mark. Three of those, all by halogens or their atoms, had a stage for which no path to a stable product was found, and the other five were off by 0.8 eV on average (about 80%). These checks, and any counts of repeated searches, are from calculations in our DFT code, another code. The quickest 26 of 28 steps that were searched afresh in both codes had the same sort of outcome, though in one a search found only a part of the path. Their r²SCAN+rVV10 barriers and other energies differed by a mean 0.018 eV (under 2%), and by at most 0.05 eV but for two reaction energies (0.13 and 0.28 eV), whose searches probably found different products. The other 2 weren't compared.", "In a random 44 steps with a whole barrier, a harder search from another seed moved that by a mean 0.04 eV (3%), and lowered no highest saddle by over 0.05 eV, but in two it found only a barrier 0.3 or 0.5 eV (5 or 48%) higher. Of eight with a partial or stray path, it lowered one by 1.05 eV (75% of those barriers' mean). Of 11 with no barrier, it gave a saddle in one. ", "Energies are electronic ones, extrapolated to no smearing, with no zero-point, thermal or entropy terms and no spin–orbit coupling. They hold for this slab and coverage, and the slab's size wasn't varied for this case.", "A lower adsorbed form may still lie nearby. "], "doubts": ["Some of these results are doubtful; see the notes after them."], "reacting_bonds": {"mechanism_searched": "The reacting Si atom gains F, and the O atom from which it parts gains H. The proton goes by way of NH₃, which takes it and gives up one of its own.", "site_and_mechanism": "by a relay", "bonds_to_form": ["Si81–F114", "N116–H115", "O78–H117"], "bonds_to_break": ["F114–H115", "N116–H117", "Si81–O78"]}, "outcome": "Two saddles were found on the path. The step's largest rise is from the adsorbed complex to the products apart.", "values": [{"quantity": "barrier", "definition": "The energy of saddle 2 less that of the adsorbed complex. It's the path's largest rise from a minimum to a later saddle. The path itself starts 0.43 eV above the latter, and no barrier between those two was calculated.", "eV": {"r²SCAN+rVV10": 1.37, "CCSD(T) on a cluster": 1.4, "HSE06-D3(BJ)": 1.45, "rev-vdW-DF2": 1.43, "RPBE": 1.47, "ωB97M-V on a cluster": 1.41}, "agreement": "The slab's 3 methods with dispersion span 0.08 eV, or 6% of r²SCAN+rVV10's value.", "zero_point_term_to_add_eV": {"r²SCAN+rVV10": -0.06}}, {"quantity": "saddle's energy from the gas", "definition": "The energy of saddle 2 less that of the reactants apart. It's negative where the saddle lies below the gas's level.", "eV": {"r²SCAN+rVV10": -0.51, "CCSD(T) on a cluster": -0.24, "HSE06-D3(BJ)": -0.31, "rev-vdW-DF2": -0.36, "RPBE": 0.44, "ωB97M-V on a cluster": -0.35}, "agreement": "The slab's 3 methods with dispersion agree on the sign, and span 0.20 eV, or 39% of r²SCAN+rVV10's value. RPBE, without dispersion, has the opposite sign to r²SCAN+rVV10.", "zero_point_term_to_add_eV": {"r²SCAN+rVV10": 0.2}}, {"quantity": "reverse barrier", "definition": "The energy of saddle 1 less that of intermediate 1. It's the largest such rise on the way back from the path's end. Each method takes its own largest such value, among the sound states that it calculated, so in RPBE it's from the path's end to saddle 2.", "eV": {"r²SCAN+rVV10": 0.13, "CCSD(T) on a cluster": 0.18, "HSE06-D3(BJ)": 0.13, "rev-vdW-DF2": 0.11, "RPBE": 0.04, "ωB97M-V on a cluster": 0.17}, "agreement": "The slab's 3 methods with dispersion span 0.02 eV, or 15% of r²SCAN+rVV10's value.", "zero_point_term_to_add_eV": {"r²SCAN+rVV10": -0.1}}, {"quantity": "largest rise", "definition": "Each method's own largest rise from one state to a later one, between the reactants and the products, among the states that it calculated. In r²SCAN+rVV10 it's from the adsorbed complex to the products apart. In r²SCAN+rVV10 its surface after the step lies 0.56 eV above the lowest product found, so a better way to the gas may need up to that much less.", "eV": {"r²SCAN+rVV10": 2.01, "CCSD(T) on a cluster": 1.92, "HSE06-D3(BJ)": 2.04, "rev-vdW-DF2": 2.05, "RPBE": 1.6, "ωB97M-V on a cluster": 1.97}, "agreement": "The slab's 3 methods with dispersion span 0.04 eV, or 2% of r²SCAN+rVV10's value.", "zero_point_term_to_add_eV": {"r²SCAN+rVV10": -0.15}}, {"quantity": "adsorption energy", "definition": "The energy of the adsorbed complex less that of the reactants apart. It's negative where the gas binds, and includes a proton's move to a base. Only places near the reacting sites were searched.", "eV": {"r²SCAN+rVV10": -1.88, "CCSD(T) on a cluster": -1.64, "HSE06-D3(BJ)": -1.76, "rev-vdW-DF2": -1.79, "RPBE": -1.03, "ωB97M-V on a cluster": -1.76}, "agreement": "The slab's 3 methods with dispersion agree on the sign, and span 0.12 eV, or 6% of r²SCAN+rVV10's value. RPBE, without dispersion, has the same sign as r²SCAN+rVV10.", "zero_point_term_to_add_eV": {"r²SCAN+rVV10": 0.26}}, {"quantity": "reaction energy", "definition": "The energy of the products apart less that of the reactants apart. It's negative where the step releases energy. The surface after was relaxed from this path's end, and may not be in its lowest form.", "eV": {"r²SCAN+rVV10": 0.13, "CCSD(T) on a cluster": 0.28, "HSE06-D3(BJ)": 0.27, "rev-vdW-DF2": 0.27, "RPBE": 0.57, "ωB97M-V on a cluster": 0.22}, "agreement": "The slab's 3 methods with dispersion agree on the sign, and span 0.14 eV, or 108% of r²SCAN+rVV10's value. RPBE, without dispersion, has the same sign as r²SCAN+rVV10.", "zero_point_term_to_add_eV": {"r²SCAN+rVV10": 0.11}}, {"quantity": "reaction energy to the lowest product found", "definition": "The same equation's energy, to the lowest product of a separate search over sites and conformers, which a learned potential proposed and DFT relaxed. No path to that product was calculated. This case's series take this value. Its route or site: by a relay. In it O57 is bonded to H117 and Si53; Si81 is bonded to F114, F113, O78 and C85; F114 is bonded to Si81; H117 is bonded to O57.", "eV": {"r²SCAN+rVV10": -0.43, "HSE06-D3(BJ)": -0.29, "rev-vdW-DF2": -0.33, "RPBE": -0.04}, "agreement": "The slab's 3 methods with dispersion agree on the sign, and span 0.14 eV, or 33% of r²SCAN+rVV10's value. RPBE, without dispersion, has the same sign as r²SCAN+rVV10."}, {"quantity": "reaction energy before anything leaves", "definition": "The energy of the path's end less that of the reactants apart.", "eV": {"r²SCAN+rVV10": -0.52, "CCSD(T) on a cluster": -0.27, "HSE06-D3(BJ)": -0.32, "rev-vdW-DF2": -0.35, "RPBE": 0.41, "ωB97M-V on a cluster": -0.36}, "agreement": "The slab's 3 methods with dispersion agree on the sign, and span 0.20 eV, or 38% of r²SCAN+rVV10's value. RPBE, without dispersion, has the opposite sign to r²SCAN+rVV10.", "zero_point_term_to_add_eV": {"r²SCAN+rVV10": 0.21}}, {"quantity": "desorption energy of what leaves", "definition": "The energy of the products apart less that of the path's end. It includes the surface's relaxation afterwards, and no barrier to it was searched for. In r²SCAN+rVV10 its surface after the step lies 0.56 eV above the lowest product found, so a better way to the gas may need up to that much less.", "eV": {"r²SCAN+rVV10": 0.64, "CCSD(T) on a cluster": 0.54, "HSE06-D3(BJ)": 0.59, "rev-vdW-DF2": 0.62, "RPBE": 0.16, "ωB97M-V on a cluster": 0.58}, "agreement": "The slab's 3 methods with dispersion agree on the sign, and span 0.05 eV, or 8% of r²SCAN+rVV10's value. RPBE, without dispersion, has the same sign as r²SCAN+rVV10.", "zero_point_term_to_add_eV": {"r²SCAN+rVV10": -0.09}}], "rate_constants": {"about": "log₁₀ of rates in s⁻¹ over one saddle at one site, by harmonic transition-state theory. Each takes its method's energies, and r²SCAN+rVV10's quantum vibrations of the atoms that the zero-point terms cover, with those under 50 cm⁻¹ raised to that. The spread is that of the methods with dispersion. It isn't the whole error, since tunnelling, other paths, anharmonic motion and the other atoms' entropy are left out. None is given where a barrier is too low for the theory, or from a molecule that the method binds by under 3kT. They haven't been checked against measurements, and aren't rates of growth or etching.", "tables": [{"of": "Backwards from intermediate 1 over saddle 1. The molecule can desorb instead, so this doesn't rank gases by how readily they react.", "rates": [{"celsius": 25, "log10_per_second": {"r²SCAN+rVV10": null, "CCSD(T) on a cluster": 11.5, "HSE06-D3(BJ)": null, "rev-vdW-DF2": null, "RPBE": null, "ωB97M-V on a cluster": 11.7}}]}]}, "notes": ["In the adsorbed complex a proton is already shared or has passed to a base, and no other bond has changed. That is the lowest state found before the highest saddle.", "Where two minima follow each other on the path, the saddle between them wasn't located. They can differ in conformation or in bonding."], "states": {"about": "All of these are r²SCAN+rVV10's, unless a key names another method. An atom's number is its place in the cell, and a bonded neighbour is any atom within about 1.3 times the sum of the covalent radii, which at a saddle can be a mere contact. Energies count from the surface before the step, with any arriving gas far away. An imaginary wavenumber is from DFT's curvature along a direction that the optimiser's model gave, so its size is roughly a lower limit. Stiff vibrations are the harmonic ones above 1300 cm⁻¹, of the atoms around the reacting bonds alone. A slab's gap and edges are those of the whole thin slab at its k-points, surface states and underside included, so they aren't the material's own. Where a molecule has no bound empty level, its LUMO is a state of its box. The dipole is the whole cell's, and is positive where its positive end is on top. Bader's charges are from VASP's smooth valence density, in basins that critic2 found, and in tests lay up to 0.23 e from those of our DFT code (about 6% of Si's, and 10% of H's). ", "in_order": [{"state": "the surface before the step", "is": "a minimum", "lengths_Å": {"Si81–O78": 1.62}, "stiff_vibrations_per_cm": [1377, 3018, 3072], "bonded_neighbours_Å": {"O78": "Si54 1.62, Si81 1.62", "Si81": "F113 1.60, O78 1.62, O57 1.62, C85 1.83"}, "bader_charges_e": {"O78": -1.63, "Si81": 3.14}, "gap_eV": {"r²SCAN+rVV10": 6.7, "HSE06-D3(BJ)": 7.75}, "band_edges_from_the_vacuum_eV": {"r²SCAN+rVV10": {"highest_filled": -8.19, "lowest_empty": -1.49}, "HSE06-D3(BJ)": {"highest_filled": -9.1, "lowest_empty": -1.35}}, "dipole_e_Å": -0.02, "angles_deg": {"Si81–O78–Si54": 138}}, {"state": "the first arriving gas", "is": "a molecule of HF", "lengths_Å": {"F114–H115": 0.92}, "stiff_vibrations_per_cm": [4055], "bonded_neighbours_Å": {"F114": "H115 0.92", "H115": "F114 0.92"}, "bader_charges_e": {"F114": -0.77, "H115": 0.77}, "homo_lumo_gap_eV": {"r²SCAN+rVV10": 9.72, "HSE06-D3(BJ)": 10.73}}, {"state": "the second arriving gas", "is": "a molecule of NH₃", "lengths_Å": {"N116–H117": 1.01}, "stiff_vibrations_per_cm": [1663, 1665, 3449, 3570, 3574], "bonded_neighbours_Å": {"N116": "H118 1.01, H117 1.01, H119 1.01", "H117": "N116 1.01"}, "bader_charges_e": {"N116": -1.23, "H117": 0.41}, "homo_lumo_gap_eV": {"r²SCAN+rVV10": 6.21, "HSE06-D3(BJ)": 6.75}}, {"state": "the adsorbed complex", "is": "a minimum off the path, the lowest that was found before the step's heavy atoms react, which may lie at another site", "energy_eV": -1.88, "lengths_Å": {"N116–H115": 1.05, "F114–H115": 2.63, "N116–H117": 1.05, "F114–H103": 1.42, "F114–H109": 1.5}, "bonded_neighbours_Å": {"H103": "O99 1.03", "H109": "O106 1.02", "F114": "none", "H115": "N116 1.05", "N116": "H118 1.02, H119 1.02, H117 1.05, H115 1.05", "H117": "N116 1.05"}, "bader_charges_e": {"H103": 0.71, "H109": 0.69, "F114": -0.8, "H115": 0.58, "N116": -1.37, "H117": 0.58, "sum over the atoms from the gas": 0.06}, "gap_eV": {"r²SCAN+rVV10": 6.46, "HSE06-D3(BJ)": 7.45}, "dipole_e_Å": 0.31}, {"state": "the path's start", "is": "a minimum", "energy_eV": -1.45, "lengths_Å": {"Si81–F114": 3.55, "N116–H115": 1.4, "O78–H117": 4.69, "F114–H115": 1.06, "N116–H117": 1.02, "Si81–O78": 1.61}}, {"state": "saddle 1", "is": "a saddle", "energy_eV": -1.07, "lengths_Å": {"Si81–F114": 2.21, "N116–H115": 1.24, "O78–H117": 4.22, "F114–H115": 1.18, "N116–H117": 1.02, "Si81–O78": 1.63}, "angles_deg": {"H115–F114–Si81": 122, "O78–Si81–F114": 80, "F114–H115–N116": 176, "H117–N116–H115": 115, "N116–H117–O78": 58, "Si81–O78–H117": 84}, "bonded_neighbours_Å": {"O78": "Si54 1.61, Si81 1.63", "Si81": "O78 1.63, O57 1.67, F113 1.63, F114 2.21, C85 1.84", "F114": "H115 1.18, Si81 2.21", "H115": "F114 1.18, N116 1.24", "N116": "H119 1.01, H117 1.02, H118 1.02, H115 1.24", "H117": "N116 1.02"}, "bader_charges_e": {"O78": -1.63, "Si81": 3.14, "F114": -0.81, "H115": 0.65, "N116": -1.32, "H117": 0.52}, "gap_eV": {"r²SCAN+rVV10": 6.45, "HSE06-D3(BJ)": 7.32}, "dipole_e_Å": 0.32}, {"state": "intermediate 1", "is": "a minimum", "energy_eV": -1.21, "lengths_Å": {"Si81–F114": 1.8, "N116–H115": 1.07, "O78–H117": 4.13, "F114–H115": 1.51, "N116–H117": 1.03, "Si81–O78": 1.65}, "bonded_neighbours_Å": {"O78": "Si54 1.60, Si81 1.65", "Si81": "O78 1.65, O57 1.73, F113 1.66, F114 1.80, C85 1.87", "F114": "Si81 1.80", "H115": "N116 1.07", "N116": "H119 1.02, H117 1.03, H118 1.03, H115 1.07", "H117": "N116 1.03"}, "bader_charges_e": {"O78": -1.63, "Si81": 3.18, "F114": -0.85, "H115": 0.62, "N116": -1.37, "H117": 0.56}, "gap_eV": {"r²SCAN+rVV10": 5.87, "HSE06-D3(BJ)": 6.61}, "dipole_e_Å": 0.62}, {"state": "intermediate 2", "is": "a minimum", "energy_eV": -0.81, "lengths_Å": {"Si81–F114": 1.71, "N116–H115": 1.02, "O78–H117": 1.83, "F114–H115": 2.26, "N116–H117": 1.05, "Si81–O78": 1.76}}, {"state": "saddle 2", "is": "a saddle", "energy_eV": -0.51, "lengths_Å": {"Si81–F114": 1.62, "N116–H115": 1.02, "O78–H117": 1.03, "F114–H115": 2.76, "N116–H117": 1.7, "Si81–O78": 2.3}, "angles_deg": {"H115–F114–Si81": 95, "O78–Si81–F114": 74, "F114–H115–N116": 93, "H117–N116–H115": 116, "N116–H117–O78": 170, "Si81–O78–H117": 94}, "bonded_neighbours_Å": {"O78": "H117 1.03, Si54 1.63", "Si81": "F114 1.62, F113 1.64, O57 1.63, C85 1.84", "F114": "Si81 1.62", "H115": "N116 1.02", "N116": "H115 1.02, H119 1.02, H118 1.02", "H117": "O78 1.03"}, "bader_charges_e": {"O78": -1.51, "Si81": 3.13, "F114": -0.86, "H115": 0.4, "N116": -1.26, "H117": 0.67}, "gap_eV": {"r²SCAN+rVV10": 6.42, "HSE06-D3(BJ)": 7.24}, "dipole_e_Å": 0.32}, {"state": "the path's end", "is": "a minimum", "energy_eV": -0.52, "lengths_Å": {"Si81–F114": 1.61, "N116–H115": 1.02, "O78–H117": 1.01, "F114–H115": 2.81, "N116–H117": 1.76, "Si81–O78": 2.5}, "bonded_neighbours_Å": {"O78": "H117 1.01, Si54 1.62", "Si81": "F114 1.61, F113 1.62, O57 1.62, C85 1.84", "F114": "Si81 1.61", "H115": "N116 1.02", "N116": "H115 1.02, H119 1.02, H118 1.02", "H117": "O78 1.01"}, "bader_charges_e": {"O78": -1.51, "Si81": 3.13, "F114": -0.86, "H115": 0.42, "N116": -1.29, "H117": 0.68}, "gap_eV": {"r²SCAN+rVV10": 6.28, "HSE06-D3(BJ)": 7.09}, "dipole_e_Å": 0.34}, {"state": "the surface after the step", "is": "a minimum", "lengths_Å": {"Si81–F114": 1.61, "O78–H117": 0.97, "Si81–O78": 2.68}, "stiff_vibrations_per_cm": [1378, 3021, 3089, 3729], "bonded_neighbours_Å": {"O78": "H117 0.97, Si54 1.63", "Si81": "F113 1.60, F114 1.61, O57 1.62, C85 1.83", "F114": "Si81 1.61", "H117": "O78 0.97"}, "bader_charges_e": {"O78": -1.47, "Si81": 3.14, "F114": -0.86, "H117": 0.67}, "gap_eV": {"r²SCAN+rVV10": 6.49, "HSE06-D3(BJ)": 7.49}, "band_edges_from_the_vacuum_eV": {"r²SCAN+rVV10": {"highest_filled": -7.97, "lowest_empty": -1.47}, "HSE06-D3(BJ)": {"highest_filled": -8.89, "lowest_empty": -1.4}}, "dipole_e_Å": 0.06}, {"state": "the leaving gas", "is": "a molecule of NH₃", "lengths_Å": {"N116–H115": 1.01}, "stiff_vibrations_per_cm": [1663, 1664, 3449, 3570, 3574], "bonded_neighbours_Å": {"H115": "N116 1.01", "N116": "H119 1.01, H115 1.01, H118 1.01"}, "bader_charges_e": {"H115": 0.41, "N116": -1.23}, "homo_lumo_gap_eV": {"r²SCAN+rVV10": 6.2, "HSE06-D3(BJ)": 6.75}}]}, "structures": {"about": "Positions in Å of the reacting groups and the atoms that hold them, with the vacuum along +z. The minima and saddles are r²SCAN+rVV10's. The slab is periodic in its plane, so two bonded atoms may be printed a cell apart.", "the path's start": "Si54 4.57 0.41 11.28; O57 7.31 -1.55 11.60; O78 5.74 0.40 12.40; Si81 7.04 -0.48 12.78; C85 8.45 0.60 13.19; F113 6.62 -1.38 14.05; F114 5.43 1.48 15.26; H115 5.86 2.44 15.36; N116 6.31 3.76 15.48; H117 7.21 3.98 15.05; H118 5.61 4.34 15.01; H119 6.36 4.06 16.45", "saddle 1": "Si54 4.61 0.36 11.26; O57 7.33 -1.49 11.63; O78 5.74 0.36 12.41; Si81 7.00 -0.51 12.94; C85 8.60 0.36 13.20; F113 6.56 -1.72 13.94; F114 6.41 0.50 14.81; H115 6.47 1.68 14.95; N116 6.46 2.90 15.11; H117 7.33 3.38 14.89; H118 5.74 3.28 14.49; H119 6.20 3.12 16.07", "saddle 2": "Si54 4.79 0.48 11.34; O57 7.36 -1.68 11.84; O78 6.08 0.73 12.31; Si81 7.43 -0.88 13.25; C85 8.61 0.54 13.31; F113 8.13 -1.98 14.25; F114 6.06 -0.92 14.10; H115 6.52 1.46 15.43; N116 6.10 2.02 14.69; H117 6.01 1.28 13.16; H118 5.13 2.18 14.96; H119 6.56 2.92 14.69", "the path's end": "Si54 4.77 0.51 11.33; O57 7.39 -1.71 11.88; O78 6.04 0.82 12.28; Si81 7.51 -0.93 13.30; C85 8.61 0.54 13.31; F113 8.19 -2.00 14.32; F114 6.11 -0.90 14.09; H115 6.52 1.50 15.50; N116 6.11 2.05 14.75; H117 5.98 1.31 13.16; H118 5.13 2.20 15.00; H119 6.56 2.96 14.75"}, "notes_on_the_results": {"doubts": ["The path's start lies 0.43 eV above the adsorbed complex. No path up to it was converged, so a higher saddle may lie there."]}, "run_times": ["relaxations with the learned potential PET-MAD and D3(BJ) (113 atoms): 54 s on 8 vCPUs (Intel Xeon).", "search for the lowest product with the learned potential PET-MAD and D3(BJ), 2 runs (115 to 119 atoms): 522 to 525 s each on 16 vCPUs (AMD EPYC).", "search for the step's paths with the learned potential PET-MAD and D3(BJ) (119 atoms): 5,978 s on 16 vCPUs (AMD EPYC).", "starts for a second search with the learned potential PET-MAD and D3(BJ) (119 atoms): 381 s on 8 vCPUs (AMD EPYC).", "searches for saddles and their ends with a learned potential, and not DFT (119 atoms): 130 s on one shared H100.", "single points on a second search's paths with the learned potential PET-MAD and D3(BJ) (119 atoms): 363 s on 4 vCPUs (AMD EPYC).", "first guesses at the step's saddles with the learned potential PET-MAD and D3(BJ) (115 atoms): 332 s on 16 vCPUs (Intel Xeon).", "relaxations with a learned potential, and not DFT (115 atoms): 54 s on one shared H100.", "checks of the proposed structures with the learned potential PET-MAD and D3(BJ) (115 atoms): 23 s on 8 vCPUs (AMD EPYC).", "search for adsorbed complexes with the learned potential PET-MAD and D3(BJ), 2 runs (119 atoms): 997 to 1,017 s each on 16 vCPUs (Intel Xeon).", "single points of a molecule or a capped cluster in HSE06-D3(BJ), ωB97M-V, r²SCAN+rVV10, in a triple-zeta basis, in PySCF, 10 runs (2 to 19 atoms): 10 to 147 s each on 8 vCPUs (AMD EPYC, Intel Xeon).", "CCSD(T) of a molecule or a capped cluster in a triple-zeta basis, with MP2 in a quadruple-zeta one, in PySCF, 4 runs (2 to 13 atoms): 7 to 127 s each on 8 vCPUs (AMD EPYC, Intel Xeon).", "CCSD(T) of a molecule or a capped cluster in a triple-zeta basis, with MP2 in a quadruple-zeta one, in PySCF, 6 runs (15 to 19 atoms): 216 to 558 s each on 16 vCPUs (AMD EPYC, Intel Xeon)."]}